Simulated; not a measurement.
{"material": "monolayer phosphorene on VN(100)", "family": "contacts to monolayer semiconductors", "design": {"channel": "phosphorene", "contact": "VN", "face": null}, "system": "monolayer phosphorene on VN(100)", "channel": "phosphorene", "contact": "VN", "contact_structure": "rock salt", "contact_face": "(100)", "method": "One unstrained sheet on a slab of the contact, relaxed in r²SCAN+rVV10 by our DFT code, with 0.1 eV of Gaussian smearing, from a structure that the learned potential PET-MAD had chosen and relaxed. The free sheet's HSE06 band edges, with spin–orbit shifts from r²SCAN in VASP, are placed by the electrostatic potential at the sheet's innermost atoms. The values are the cells' weighted mean.", "check_against_measurements": {"summary": "Against published spectra of 18 monolayers on clean conductors (such as those of Bruix et al.), hole barriers were 0.20 eV off (root mean square, and 0.64 at worst), and the change from one channel to another 0.13 eV off, while three monolayer transistors' electron barriers (Xing et al. and Liu et al.) were 0.16 to 0.63 eV under the calculated ones. The change from one contact to another is much less sure: in those spectra it was 0.23 eV off, no better than predicting no change (0.20), and in devices, mostly of thicker flakes that were calculated as one sheet, it was 0.34 eV off against 0.42, a gain that rests on one laboratory's series, with only 5 of 14 large calculated changes measured at half their size or more. One more measured contact gave no result, as its relaxation didn't settle. A later comparison, with one spectrum each of MoSSe, WSSe, PtTe₂, phosphorene, arsenene and PbI₂ (such as that of Sakano et al.), was worse: their hole barriers were 0.38 eV off (0.73 for phosphorene), and a change of channel 0.41 eV, against 0.73 for predicting none. Beyond those, only the dichalcogenides of Mo and W, PtSe₂, InSe and GaSe were compared. The other properties, the metallic compounds and most of the other contacts weren't.", "properties": {"electron barrier": {"bar": "missed, with an error of 0.23 eV in a change of contact in spectra, against 0.20 for predicting no change, though it met the bar in devices and, over all the spectra, for a change of channel", "least_change_taken_as_resolved": "0.45 eV"}, "hole barrier": {"bar": "missed, with an error of 0.23 eV in a change of contact in spectra, against 0.20 for predicting no change, though it met the bar in devices and, over all the spectra, for a change of channel", "least_change_taken_as_resolved": "0.45 eV"}}, "failed": {"a barrier's change between two contacts, against spectra": "an error in a change of 0.23 eV, against a bar of 0.40 and 0.20 for predicting no change, though it beat that against devices"}}, "limits": "This is an ideal, clean and static contact to an undoped sheet, unlike a metal that is evaporated straight onto one. The free sheet's edges are moved rigidly, which leaves out the contact's screening of the gap and the mixing of their states. Barriers read from transistors can be far lower. Only pure Fe, Co and Ni have spin, and no charge density wave is looked for, though a contact's free top layer can relax into one. The sheet can shift one thin slab's work function by up to about 0.3 eV.", "caution": "Some of these results are doubtful; see the notes after them.", "definitions": "The electron barrier is the sheet's conduction edge less the Fermi level, and the hole barrier the Fermi level less its valence edge. The spacing is between the two facing planes of atoms. The work of separation parts the two without letting either relax.", "free_sheet": {"structure": "black phosphorus", "lattice_A": [3.287, 4.587], "ionisation_energy_eV": 5.432, "electron_affinity_eV": 3.915}, "values": {"electron_barrier_eV": 0.254, "hole_barrier_eV": 1.263, "work_function_of_slab_underside_eV": 3.804, "vacuum_level_change_on_adding_sheet_eV": 0.517, "rigid_work_of_separation_J_per_m2": 0.823, "spacing_between_outer_planes_A": 2.863}, "cells": [{"contact_thickness": "5 planes", "contact_strains": [0.0253, -0.0422], "area_A2": 90.45, "weight": 0.5, "values": {"electron_barrier_eV": 0.279, "hole_barrier_eV": 1.238, "work_function_of_slab_underside_eV": 3.807, "vacuum_level_change_on_adding_sheet_eV": 0.547, "rigid_work_of_separation_J_per_m2": 0.859, "spacing_between_outer_planes_A": 2.851}, "largest_force_eV_per_A": 0.036, "structure_from_learned_potential": {"cell_A": [[-6.573, 0.0, 0.0], [-3.287, -13.76, 0.0], [0.0, 0.0, 27.598]], "symbols": ["P", "P", "P", "P", "P", "P", "P", "P", "P", "P", "P", "P", "P", "P", "P", "P", "P", "P", "P", "P", "P", "P", "P", "P", "V", "V", "V", "V", "V", "V", "V", "V", "V", "V", "V", "N", "N", "N", "N", "N", "N", "N", "N", "N", "N", "N", "V", "V", "V", "V", "V", "V", "V", "V", "V", "V", "V", "N", "N", "N", "N", "N", "N", "N", "N", "N", "N", "N", "V", "V", "V", "V", "V", "V", "V", "V", "V", "V", "V", "N", "N", "N", "N", "N", "N", "N", "N", "N", "N", "N", "V", "V", "V", "V", "V", "V", "V", "V", "V", "V", "V", "N", "N", "N", "N", "N", "N", "N", "N", "N", "N", "N", "V", "V", "V", "V", "V", "V", "V", "V", "V", "V", "V", "N", "N", "N", "N", "N", "N", "N", "N", "N", "N", "N"], "positions_A": [[-7.868, -10.081, 20.002], [-6.14, -8.712, 19.984], [-6.045, -7.736, 17.977], [-7.638, -6.195, 18.09], [-7.733, -5.676, 20.344], [-6.139, -4.192, 20.597], [-6.183, -3.228, 18.568], [-7.841, -1.767, 18.579], [-4.509, -10.147, 19.862], [-2.922, -8.642, 19.864], [-2.829, -7.513, 17.875], [-4.499, -6.095, 18.169], [-4.494, -5.655, 20.379], [-2.813, -4.239, 20.572], [-2.868, -3.265, 18.562], [-4.526, -1.8, 18.564], [-4.57, -0.846, 20.598], [-2.974, 0.64, 20.36], [-3.078, 1.158, 18.112], [-4.672, 2.695, 17.997], [-1.324, -0.802, 20.593], [0.354, 0.612, 20.372], [0.351, 1.059, 18.162], [-1.32, 2.481, 17.876], [-5.382, -2.515, 15.222], [-2.692, -1.207, 15.212], [0.105, -0.038, 15.241], [-6.974, -6.108, 15.246], [-4.254, -4.965, 15.238], [-1.478, -3.778, 15.211], [-8.265, -10.057, 15.277], [-5.762, -8.704, 15.282], [-2.927, -7.656, 15.298], [-7.075, -12.648, 15.236], [-4.541, -11.112, 15.305], [-5.152, -13.143, 15.361], [-9.077, -11.9, 15.328], [-6.417, -10.654, 15.387], [-3.429, -3.12, 15.394], [-0.746, -1.875, 15.4], [-4.603, -0.659, 15.437], [-4.951, -6.863, 15.328], [-2.31, -5.613, 15.366], [-6.139, -4.353, 15.441], [-3.729, -9.383, 15.4], [-7.617, -8.107, 15.383], [-0.747, -1.876, 13.332], [-4.631, -0.625, 13.332], [-5.229, -13.134, 13.332], [-2.241, -5.629, 13.332], [-6.125, -4.378, 13.332], [-3.436, -3.127, 13.332], [-3.735, -9.382, 13.332], [-7.619, -8.131, 13.332], [-4.93, -6.88, 13.332], [-9.113, -11.883, 13.332], [-6.424, -10.632, 13.332], [-7.171, -12.509, 13.319], [-4.482, -11.258, 13.319], [-8.366, -10.007, 13.319], [-5.378, -2.502, 13.319], [-2.689, -1.251, 13.319], [-3.287, -13.76, 13.319], [-6.872, -6.254, 13.319], [-4.183, -5.004, 13.319], [-1.494, -3.753, 13.319], [-5.677, -8.756, 13.319], [-2.988, -7.505, 13.319], [-2.689, -1.251, 11.356], [-3.287, -13.76, 11.356], [-7.171, -12.509, 11.356], [-4.183, -5.004, 11.356], [-1.494, -3.753, 11.356], [-5.378, -2.502, 11.356], [-5.677, -8.756, 11.356], [-2.988, -7.505, 11.356], [-6.872, -6.254, 11.356], [-4.482, -11.258, 11.356], [-8.366, -10.007, 11.356], [-9.113, -11.883, 11.204], [-6.424, -10.632, 11.204], [-3.735, -9.382, 11.204], [-0.747, -1.876, 11.204], [-4.631, -0.625, 11.204], [-5.229, -13.134, 11.204], [-2.241, -5.629, 11.204], [-6.125, -4.378, 11.204], [-3.436, -3.127, 11.204], [-7.619, -8.131, 11.204], [-4.93, -6.88, 11.204], [-4.631, -0.625, 9.051], [-5.229, -13.134, 9.051], [-9.113, -11.883, 9.051], [-6.125, -4.378, 9.051], [-3.436, -3.127, 9.051], [-0.747, -1.876, 9.051], [-7.619, -8.131, 9.051], [-4.93, -6.88, 9.051], [-2.241, -5.629, 9.051], [-6.424, -10.632, 9.051], [-3.735, -9.382, 9.051], [-4.482, -11.258, 9.205], [-8.366, -10.007, 9.205], [-5.677, -8.756, 9.205], [-2.689, -1.251, 9.205], [-3.287, -13.76, 9.205], [-7.171, -12.509, 9.205], [-4.183, -5.004, 9.205], [-1.494, -3.753, 9.205], [-5.378, -2.502, 9.205], [-2.988, -7.505, 9.205], [-6.872, -6.254, 9.205], [0.0, 0.0, 7.256], [-7.171, -12.509, 7.256], [-4.482, -11.258, 7.256], [-1.494, -3.753, 7.256], [-5.378, -2.502, 7.256], [-2.689, -1.251, 7.256], [-2.988, -7.505, 7.256], [-6.872, -6.254, 7.256], [-4.183, -5.004, 7.256], [-8.366, -10.007, 7.256], [-5.677, -8.756, 7.256], [-6.424, -10.632, 7.0], [-3.735, -9.382, 7.0], [-7.619, -8.131, 7.0], [-4.631, -0.625, 7.0], [-5.229, -13.134, 7.0], [-9.113, -11.883, 7.0], [-6.125, -4.378, 7.0], [-3.436, -3.127, 7.0], [-0.747, -1.876, 7.0], [-4.93, -6.88, 7.0], [-2.241, -5.629, 7.0]]}, "structure_after_dft": {"cell_A": [[-6.573, 0.0, 0.0], [-3.287, -13.76, 0.0], [0.0, 0.0, 27.598]], "symbols": ["P", "P", "P", "P", "P", "P", "P", "P", "P", "P", "P", "P", "P", "P", "P", "P", "P", "P", "P", "P", "P", "P", "P", "P", "V", "V", "V", "V", "V", "V", "V", "V", "V", "V", "V", "N", "N", "N", "N", "N", "N", "N", "N", "N", "N", "N", "V", "V", "V", "V", "V", "V", "V", "V", "V", "V", "V", "N", "N", "N", "N", "N", "N", "N", "N", "N", "N", "N", "V", "V", "V", "V", "V", "V", "V", "V", "V", "V", "V", "N", "N", "N", "N", "N", "N", "N", "N", "N", "N", "N", "V", "V", "V", "V", "V", "V", "V", "V", "V", "V", "V", "N", "N", "N", "N", "N", "N", "N", "N", "N", "N", "N", "V", "V", "V", "V", "V", "V", "V", "V", "V", "V", "V", "N", "N", "N", "N", "N", "N", "N", "N", "N", "N", "N"], "positions_A": [[-7.844, -10.063, 20.078], [-6.127, -8.659, 20.069], [-6.025, -7.765, 18.007], [-7.62, -6.228, 18.041], [-7.721, -5.627, 20.314], [-6.13, -4.134, 20.494], [-6.159, -3.172, 18.415], [-7.827, -1.711, 18.452], [-4.49, -10.11, 20.016], [-2.908, -8.611, 20.016], [-2.808, -7.574, 17.913], [-4.467, -6.128, 18.14], [-4.483, -5.604, 20.342], [-2.799, -4.173, 20.491], [-2.842, -3.23, 18.449], [-4.493, -1.75, 18.454], [-4.548, -0.835, 20.535], [-2.949, 0.663, 20.353], [-3.058, 1.227, 18.097], [-4.65, 2.776, 18.029], [-1.297, -0.798, 20.509], [0.379, 0.639, 20.363], [0.364, 1.146, 18.154], [-1.311, 2.572, 17.924], [-5.434, -2.594, 15.228], [-2.76, -1.172, 15.208], [0.095, 0.021, 15.24], [-7.017, -6.079, 15.276], [-4.114, -5.052, 15.241], [-1.496, -3.738, 15.204], [-8.216, -10.103, 15.282], [-5.688, -8.689, 15.264], [-3.01, -7.648, 15.287], [-7.103, -12.668, 15.238], [-4.56, -11.091, 15.308], [-5.15, -13.128, 15.376], [-9.091, -11.894, 15.348], [-6.414, -10.662, 15.399], [-3.446, -3.13, 15.399], [-0.76, -1.864, 15.395], [-4.664, -0.682, 15.44], [-4.942, -6.869, 15.348], [-2.304, -5.641, 15.403], [-6.113, -4.383, 15.428], [-3.703, -9.398, 15.415], [-7.616, -8.133, 15.366], [-0.747, -1.876, 13.317], [-4.631, -0.625, 13.317], [-5.229, -13.134, 13.317], [-2.241, -5.629, 13.317], [-6.125, -4.378, 13.317], [-3.436, -3.127, 13.317], [-3.735, -9.382, 13.317], [-7.619, -8.131, 13.317], [-4.93, -6.88, 13.317], [-9.113, -11.883, 13.317], [-6.424, -10.632, 13.317], [-7.171, -12.509, 13.313], [-4.482, -11.258, 13.313], [-8.366, -10.007, 13.313], [-5.378, -2.502, 13.313], [-2.689, -1.251, 13.313], [-3.287, -13.76, 13.313], [-6.872, -6.254, 13.313], [-4.183, -5.004, 13.313], [-1.494, -3.753, 13.313], [-5.677, -8.756, 13.313], [-2.988, -7.505, 13.313], [-2.689, -1.251, 11.306], [-3.287, -13.76, 11.306], [-7.171, -12.509, 11.306], [-4.183, -5.004, 11.306], [-1.494, -3.753, 11.306], [-5.378, -2.502, 11.306], [-5.677, -8.756, 11.306], [-2.988, -7.505, 11.306], [-6.872, -6.254, 11.306], [-4.482, -11.258, 11.306], [-8.366, -10.007, 11.306], [-9.113, -11.883, 11.224], [-6.424, -10.632, 11.224], [-3.735, -9.382, 11.224], [-0.747, -1.876, 11.224], [-4.631, -0.625, 11.224], [-5.229, -13.134, 11.224], [-2.241, -5.629, 11.224], [-6.125, -4.378, 11.224], [-3.436, -3.127, 11.224], [-7.619, -8.131, 11.224], [-4.93, -6.88, 11.224], [-4.631, -0.625, 9.123], [-5.229, -13.134, 9.123], [-9.113, -11.883, 9.123], [-6.125, -4.378, 9.123], [-3.436, -3.127, 9.123], [-0.747, -1.876, 9.123], [-7.619, -8.131, 9.123], [-4.93, -6.88, 9.123], [-2.241, -5.629, 9.123], [-6.424, -10.632, 9.123], [-3.735, -9.382, 9.123], [-4.482, -11.258, 9.208], [-8.366, -10.007, 9.208], [-5.677, -8.756, 9.208], [-2.689, -1.251, 9.208], [-3.287, -13.76, 9.208], [-7.171, -12.509, 9.208], [-4.183, -5.004, 9.208], [-1.494, -3.753, 9.208], [-5.378, -2.502, 9.208], [-2.988, -7.505, 9.208], [-6.872, -6.254, 9.208], [0.0, 0.0, 7.285], [-7.171, -12.509, 7.285], [-4.482, -11.258, 7.285], [-1.494, -3.753, 7.285], [-5.378, -2.502, 7.285], [-2.689, -1.251, 7.285], [-2.988, -7.505, 7.285], [-6.872, -6.254, 7.285], [-4.183, -5.004, 7.285], [-8.366, -10.007, 7.285], [-5.677, -8.756, 7.285], [-6.424, -10.632, 7.013], [-3.735, -9.382, 7.013], [-7.619, -8.131, 7.013], [-4.631, -0.625, 7.013], [-5.229, -13.134, 7.013], [-9.113, -11.883, 7.013], [-6.125, -4.378, 7.013], [-3.436, -3.127, 7.013], [-0.747, -1.876, 7.013], [-4.93, -6.88, 7.013], [-2.241, -5.629, 7.013]]}}, {"contact_thickness": "6 planes", "contact_strains": [0.0253, -0.0422], "area_A2": 90.45, "weight": 0.5, "values": {"electron_barrier_eV": 0.229, "hole_barrier_eV": 1.288, "work_function_of_slab_underside_eV": 3.801, "vacuum_level_change_on_adding_sheet_eV": 0.488, "rigid_work_of_separation_J_per_m2": 0.787, "spacing_between_outer_planes_A": 2.876}, "largest_force_eV_per_A": 0.033, "structure_from_learned_potential": {"cell_A": [[-6.573, 0.0, 0.0], [-3.287, -13.76, 0.0], [0.0, 0.0, 29.846]], "symbols": ["P", "P", "P", "P", "P", "P", "P", "P", "P", "P", "P", "P", "P", "P", "P", "P", "P", "P", "P", "P", "P", "P", "P", "P", "V", "V", "V", "V", "V", "V", "V", "V", "V", "V", "V", "N", "N", "N", "N", "N", "N", "N", "N", "N", "N", "N", "V", "V", "V", "V", "V", "V", "V", "V", "V", "V", "V", "N", "N", "N", "N", "N", "N", "N", "N", "N", "N", "N", "V", "V", "V", "V", "V", "V", "V", "V", "V", "V", "V", "N", "N", "N", "N", "N", "N", "N", "N", "N", "N", "N", "V", "V", "V", "V", "V", "V", "V", "V", "V", "V", "V", "N", "N", "N", "N", "N", "N", "N", "N", "N", "N", "N", "V", "V", "V", "V", "V", "V", "V", "V", "V", "V", "V", "N", "N", "N", "N", "N", "N", "N", "N", "N", "N", "N", "V", "V", "V", "V", "V", "V", "V", "V", "V", "V", "V", "N", "N", "N", "N", "N", "N", "N", "N", "N", "N", "N"], "positions_A": [[-10.132, -14.507, 22.59], [-8.457, -13.079, 22.756], [-8.498, -12.092, 20.75], [-10.157, -10.631, 20.756], [-10.195, -9.682, 22.797], [-8.579, -8.197, 22.627], [-8.668, -7.724, 20.394], [-10.27, -6.207, 20.229], [-6.803, -14.512, 22.522], [-5.202, -13.04, 22.808], [-5.241, -12.059, 20.788], [-6.893, -10.601, 20.821], [-6.937, -9.657, 22.846], [-5.277, -8.232, 22.579], [-5.279, -7.788, 20.363], [-6.954, -6.368, 20.049], [-6.856, -5.214, 21.999], [-5.263, -3.72, 22.007], [-5.187, -2.562, 20.037], [-6.862, -1.167, 20.38], [-3.64, -5.158, 22.206], [-1.919, -3.785, 22.141], [-1.838, -2.79, 20.145], [-3.428, -1.245, 20.271], [-5.332, -2.626, 17.451], [-2.793, -1.13, 17.4], [-0.067, 0.057, 17.395], [-6.952, -6.156, 17.466], [-4.157, -5.014, 17.402], [-1.55, -3.742, 17.435], [-8.412, -9.971, 17.37], [-5.625, -8.83, 17.404], [-2.924, -7.611, 17.377], [-7.156, -12.533, 17.372], [-4.502, -11.266, 17.38], [-5.246, -13.114, 17.624], [-9.116, -11.871, 17.57], [-6.449, -10.643, 17.582], [-3.426, -3.107, 17.555], [-0.77, -1.857, 17.489], [-4.716, -0.611, 17.55], [-4.921, -6.897, 17.488], [-2.276, -5.651, 17.568], [-6.136, -4.391, 17.587], [-3.738, -9.405, 17.619], [-7.565, -8.146, 17.55], [-0.747, -1.876, 15.582], [-4.631, -0.625, 15.582], [-5.229, -13.134, 15.582], [-2.241, -5.629, 15.582], [-6.125, -4.378, 15.582], [-3.436, -3.127, 15.582], [-3.735, -9.382, 15.582], [-7.619, -8.131, 15.582], [-4.93, -6.88, 15.582], [-9.113, -11.883, 15.582], [-6.424, -10.632, 15.582], [-7.171, -12.509, 15.405], [-4.482, -11.258, 15.405], [-8.366, -10.007, 15.405], [-5.378, -2.502, 15.405], [-2.689, -1.251, 15.405], [-3.287, -13.76, 15.405], [-6.872, -6.254, 15.405], [-4.183, -5.004, 15.405], [-1.494, -3.753, 15.405], [-5.677, -8.756, 15.405], [-2.988, -7.505, 15.405], [-2.689, -1.251, 13.227], [-3.287, -13.76, 13.227], [-7.171, -12.509, 13.227], [-4.183, -5.004, 13.227], [-1.494, -3.753, 13.227], [-5.378, -2.502, 13.227], [-5.677, -8.756, 13.227], [-2.988, -7.505, 13.227], [-6.872, -6.254, 13.227], [-4.482, -11.258, 13.227], [-8.366, -10.007, 13.227], [-9.113, -11.883, 13.405], [-6.424, -10.632, 13.405], [-3.735, -9.382, 13.405], [-0.747, -1.876, 13.405], [-4.631, -0.625, 13.405], [-5.229, -13.134, 13.405], [-2.241, -5.629, 13.405], [-6.125, -4.378, 13.405], [-3.436, -3.127, 13.405], [-7.619, -8.131, 13.405], [-4.93, -6.88, 13.405], [-4.631, -0.625, 11.4], [-5.229, -13.134, 11.4], [-9.113, -11.883, 11.4], [-6.125, -4.378, 11.4], [-3.436, -3.127, 11.4], [-0.747, -1.876, 11.4], [-7.619, -8.131, 11.4], [-4.93, -6.88, 11.4], [-2.241, -5.629, 11.4], [-6.424, -10.632, 11.4], [-3.735, -9.382, 11.4], [-4.482, -11.258, 11.198], [-8.366, -10.007, 11.198], [-5.677, -8.756, 11.198], [-2.689, -1.251, 11.198], [-3.287, -13.76, 11.198], [-7.171, -12.509, 11.198], [-4.183, -5.004, 11.198], [-1.494, -3.753, 11.198], [-5.378, -2.502, 11.198], [-2.988, -7.505, 11.198], [-6.872, -6.254, 11.198], [0.0, 0.0, 9.046], [-7.171, -12.509, 9.046], [-4.482, -11.258, 9.046], [-1.494, -3.753, 9.046], [-5.378, -2.502, 9.046], [-2.689, -1.251, 9.046], [-2.988, -7.505, 9.046], [-6.872, -6.254, 9.046], [-4.183, -5.004, 9.046], [-8.366, -10.007, 9.046], [-5.677, -8.756, 9.046], [-6.424, -10.632, 9.197], [-3.735, -9.382, 9.197], [-7.619, -8.131, 9.197], [-4.631, -0.625, 9.197], [-5.229, -13.134, 9.197], [-9.113, -11.883, 9.197], [-6.125, -4.378, 9.197], [-3.436, -3.127, 9.197], [-0.747, -1.876, 9.197], [-4.93, -6.88, 9.197], [-2.241, -5.629, 9.197], [-5.229, -13.134, 7.252], [-9.113, -11.883, 7.252], [-6.424, -10.632, 7.252], [-3.436, -3.127, 7.252], [-0.747, -1.876, 7.252], [-4.631, -0.625, 7.252], [-4.93, -6.88, 7.252], [-2.241, -5.629, 7.252], [-6.125, -4.378, 7.252], [-3.735, -9.382, 7.252], [-7.619, -8.131, 7.252], [-8.366, -10.007, 7.0], [-5.677, -8.756, 7.0], [-2.988, -7.505, 7.0], [-3.287, -13.76, 7.0], [-7.171, -12.509, 7.0], [-4.482, -11.258, 7.0], [-1.494, -3.753, 7.0], [-5.378, -2.502, 7.0], [-2.689, -1.251, 7.0], [-6.872, -6.254, 7.0], [-4.183, -5.004, 7.0]]}, "structure_after_dft": {"cell_A": [[-6.573, 0.0, 0.0], [-3.287, -13.76, 0.0], [0.0, 0.0, 29.846]], "symbols": ["P", "P", "P", "P", "P", "P", "P", "P", "P", "P", "P", "P", "P", "P", "P", "P", "P", "P", "P", "P", "P", "P", "P", "P", "V", "V", "V", "V", "V", "V", "V", "V", "V", "V", "V", "N", "N", "N", "N", "N", "N", "N", "N", "N", "N", "N", "V", "V", "V", "V", "V", "V", "V", "V", "V", "V", "V", "N", "N", "N", "N", "N", "N", "N", "N", "N", "N", "N", "V", "V", "V", "V", "V", "V", "V", "V", "V", "V", "V", "N", "N", "N", "N", "N", "N", "N", "N", "N", "N", "N", "V", "V", "V", "V", "V", "V", "V", "V", "V", "V", "V", "N", "N", "N", "N", "N", "N", "N", "N", "N", "N", "N", "V", "V", "V", "V", "V", "V", "V", "V", "V", "V", "V", "N", "N", "N", "N", "N", "N", "N", "N", "N", "N", "N", "V", "V", "V", "V", "V", "V", "V", "V", "V", "V", "V", "N", "N", "N", "N", "N", "N", "N", "N", "N", "N", "N"], "positions_A": [[-10.154, -14.434, 22.537], [-8.477, -12.997, 22.677], [-8.523, -12.058, 20.633], [-10.18, -10.59, 20.633], [-10.225, -9.657, 22.71], [-8.62, -8.166, 22.537], [-8.724, -7.602, 20.286], [-10.318, -6.066, 20.219], [-6.826, -14.454, 22.491], [-5.229, -12.964, 22.702], [-5.268, -12.013, 20.633], [-6.926, -10.55, 20.648], [-6.974, -9.634, 22.702], [-5.303, -8.192, 22.549], [-5.307, -7.681, 20.337], [-6.98, -6.25, 20.091], [-6.876, -5.172, 22.136], [-5.29, -3.668, 22.134], [-5.196, -2.596, 20.071], [-6.866, -1.17, 20.328], [-3.659, -5.124, 22.255], [-1.941, -3.722, 22.229], [-1.845, -2.8, 20.183], [-3.436, -1.259, 20.23], [-5.348, -2.645, 17.421], [-2.8, -1.089, 17.4], [0.003, 0.002, 17.38], [-6.912, -6.129, 17.425], [-4.135, -5.061, 17.391], [-1.528, -3.719, 17.4], [-8.42, -9.97, 17.358], [-5.633, -8.766, 17.382], [-2.888, -7.654, 17.386], [-7.116, -12.543, 17.358], [-4.487, -11.258, 17.369], [-5.184, -13.106, 17.623], [-9.092, -11.882, 17.583], [-6.445, -10.633, 17.583], [-3.408, -3.106, 17.556], [-0.764, -1.868, 17.514], [-4.714, -0.638, 17.578], [-4.913, -6.896, 17.524], [-2.266, -5.659, 17.571], [-6.121, -4.389, 17.603], [-3.76, -9.416, 17.631], [-7.53, -8.127, 17.57], [-0.747, -1.876, 15.551], [-4.631, -0.625, 15.551], [-5.229, -13.134, 15.551], [-2.241, -5.629, 15.551], [-6.125, -4.378, 15.551], [-3.436, -3.127, 15.551], [-3.735, -9.382, 15.551], [-7.619, -8.131, 15.551], [-4.93, -6.88, 15.551], [-9.113, -11.883, 15.551], [-6.424, -10.632, 15.551], [-7.171, -12.509, 15.408], [-4.482, -11.258, 15.408], [-8.366, -10.007, 15.408], [-5.378, -2.502, 15.408], [-2.689, -1.251, 15.408], [-3.287, -13.76, 15.408], [-6.872, -6.254, 15.408], [-4.183, -5.004, 15.408], [-1.494, -3.753, 15.408], [-5.677, -8.756, 15.408], [-2.988, -7.505, 15.408], [-2.689, -1.251, 13.221], [-3.287, -13.76, 13.221], [-7.171, -12.509, 13.221], [-4.183, -5.004, 13.221], [-1.494, -3.753, 13.221], [-5.378, -2.502, 13.221], [-5.677, -8.756, 13.221], [-2.988, -7.505, 13.221], [-6.872, -6.254, 13.221], [-4.482, -11.258, 13.221], [-8.366, -10.007, 13.221], [-9.113, -11.883, 13.403], [-6.424, -10.632, 13.403], [-3.735, -9.382, 13.403], [-0.747, -1.876, 13.403], [-4.631, -0.625, 13.403], [-5.229, -13.134, 13.403], [-2.241, -5.629, 13.403], [-6.125, -4.378, 13.403], [-3.436, -3.127, 13.403], [-7.619, -8.131, 13.403], [-4.93, -6.88, 13.403], [-4.631, -0.625, 11.393], [-5.229, -13.134, 11.393], [-9.113, -11.883, 11.393], [-6.125, -4.378, 11.393], [-3.436, -3.127, 11.393], [-0.747, -1.876, 11.393], [-7.619, -8.131, 11.393], [-4.93, -6.88, 11.393], [-2.241, -5.629, 11.393], [-6.424, -10.632, 11.393], [-3.735, -9.382, 11.393], [-4.482, -11.258, 11.194], [-8.366, -10.007, 11.194], [-5.677, -8.756, 11.194], [-2.689, -1.251, 11.194], [-3.287, -13.76, 11.194], [-7.171, -12.509, 11.194], [-4.183, -5.004, 11.194], [-1.494, -3.753, 11.194], [-5.378, -2.502, 11.194], [-2.988, -7.505, 11.194], [-6.872, -6.254, 11.194], [0.0, 0.0, 9.065], [-7.171, -12.509, 9.065], [-4.482, -11.258, 9.065], [-1.494, -3.753, 9.065], [-5.378, -2.502, 9.065], [-2.689, -1.251, 9.065], [-2.988, -7.505, 9.065], [-6.872, -6.254, 9.065], [-4.183, -5.004, 9.065], [-8.366, -10.007, 9.065], [-5.677, -8.756, 9.065], [-6.424, -10.632, 9.194], [-3.735, -9.382, 9.194], [-7.619, -8.131, 9.194], [-4.631, -0.625, 9.194], [-5.229, -13.134, 9.194], [-9.113, -11.883, 9.194], [-6.125, -4.378, 9.194], [-3.436, -3.127, 9.194], [-0.747, -1.876, 9.194], [-4.93, -6.88, 9.194], [-2.241, -5.629, 9.194], [-5.229, -13.134, 7.253], [-9.113, -11.883, 7.253], [-6.424, -10.632, 7.253], [-3.436, -3.127, 7.253], [-0.747, -1.876, 7.253], [-4.631, -0.625, 7.253], [-4.93, -6.88, 7.253], [-2.241, -5.629, 7.253], [-6.125, -4.378, 7.253], [-3.735, -9.382, 7.253], [-7.619, -8.131, 7.253], [-8.366, -10.007, 6.974], [-5.677, -8.756, 6.974], [-2.988, -7.505, 6.974], [-3.287, -13.76, 6.974], [-7.171, -12.509, 6.974], [-4.482, -11.258, 6.974], [-1.494, -3.753, 6.974], [-5.378, -2.502, 6.974], [-2.689, -1.251, 6.974], [-6.872, -6.254, 6.974], [-4.183, -5.004, 6.974]]}}], "notes_on_the_results": {"notes": ["in the first cell, the atoms of the sheet's lowest plane lie from 2.59 to 3.13 Å over the contact's top plane, and the barriers are means over places that differ by up to 0.20 eV", "in the second cell, the atoms of the sheet's lowest plane lie from 2.59 to 3.17 Å over the contact's top plane, and the barriers are means over places that differ by up to 0.20 eV", "in the slab's own method the sheet's conduction edge lies at −0.01 eV from the Fermi level, so with 0.1 eV of smearing electrons enter that band and hold the Fermi level there; the electron barrier uses HSE06's edge with its spin–orbit shift, which lies at +0.26 eV from that one", "some of the sheet's atoms lie about a bond's length from the contact's, so mixed states may lie in its gap"]}, "run_times": ["starting structure from the learned potential PET-MAD, 2 runs (134 to 156 atoms): 103 to 120 s each on 16 vCPUs (AMD EPYC).", "r²SCAN+rVV10 relaxation in our DFT code, 2 runs (134 to 156 atoms): 760 to 761 s each on 60 vCPUs (AMD EPYC).", "r²SCAN+rVV10 single point in our DFT code, 2 runs (134 to 156 atoms): 202 to 234 s each on 60 vCPUs (AMD EPYC).", "r²SCAN+rVV10 single points on the whole and its two parts in our DFT code, 2 runs (134 to 156 atoms): 165 to 241 s each on 60 vCPUs (AMD EPYC)."]}